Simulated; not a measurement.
{"formula": "C22H18Cl4O4", "space_group": "C2/m", "property": "effective masses", "method": {"name": "r²SCAN+rVV10 without spin–orbit coupling or phonons, as the bare bands' conductivity masses, averaged over each edge's carriers at 300 K", "program": "The DFT code and BoltzTraP2 26.3.1", "known_error": "We have no test on crystals of molecules, whose masses depend strongly on the functional, and whose real carriers often hop as small polarons."}, "notes": ["A carrier's mass is the harmonic mean over directions.", "The distance to the next band is the least at one k-point, among the states within 0.1 eV of the edge.", "Values are capped at 50 mₑ. A heavier mass is only rough, and the interpolation's noise can make it far too light.", "Coordinates of k are in the reciprocal axes of the conventional cell."], "caution": "Some of these results are doubtful; see the notes after them.", "values": {"electron_mass_mₑ": 0.88, "electron_masses_by_direction_mₑ": {"along b": 0.31, "along a": 5.7, "normal to the ab plane": "over 50"}, "electron_density_of_states_mass_mₑ": 4.3, "effective_density_of_conduction_states_at_300_K_per_cm3": 2.2e+20, "conduction_bottom_at": "zone-boundary point k = (0.5, 0.5, 0)", "distance_to_the_next_conduction_band_eV": 2.62, "hole_mass_mₑ": 1.0, "hole_masses_by_direction_mₑ": {"along b": 0.38, "along a": 3.5, "normal to the ab plane": "over 50"}, "hole_density_of_states_mass_mₑ": 4.9, "effective_density_of_valence_states_at_300_K_per_cm3": 2.7e+20, "valence_top_at": "near k = (0.03, 0.45, −0.46)", "distance_to_the_next_valence_band_eV": 1.04}, "structure": {"cell": {"a": 19.37, "b": 6.192, "c": 8.761, "beta": 109.84}, "sites": [["C", "4i", 0.0267, 0, 0.3674], ["C", "4i", 0.0471, 0, 0.6639], ["C", "4i", 0.0792, 0, 0.5343], ["C", "4i", 0.2803, 0, 0.129], ["C", "4i", 0.3091, 0, 0.4296], ["C", "4i", 0.3301, 0, 0.7298], ["C", "4i", 0.3347, 0, 0.297], ["C", "4i", 0.3582, 0, 0.5904], ["C", "4i", 0.4092, 0, 0.3268], ["C", "4i", 0.4325, 0, 0.6142], ["C", "4i", 0.4607, 0, 0.4855], ["H", "4i", 0.2163, 0, 0.479], ["H", "4i", 0.3076, 0, 0.0388], ["H", "4i", 0.3758, 0, 0.8445], ["H", "4i", 0.4273, 0, 0.2229], ["H", "4i", 0.4695, 0, 0.7386], ["H", "8j", 0.2036, 0.3575, 0.2734], ["H", "8j", 0.2553, 0.3584, 0.8912], ["O", "4i", 0.1463, 0, 0.5661], ["O", "4i", 0.2361, 0, 0.3898], ["Cl", "4i", 0.0628, 0, 0.2147], ["Cl", "4i", 0.1086, 0, 0.8576]], "relaxed_in": "r²SCAN+rVV10", "starting_structure": "a measured one from the Crystallography Open Database"}, "ground_state": {"method": "r²SCAN+rVV10", "program": "dft", "energy_above_hull_meV_per_atom": 230, "magnetic_order": "none"}, "notes_on_the_results": {"notes": ["Electrons, whose edge lies at the zone-boundary point k = (0.5, 0.5, 0): 0.31 mₑ along b, 5.66 along a and 53 normal to the ab plane, with a harmonic mean of 0.88. Their density-of-states mass, with all bands and valleys, is 4.26 mₑ. At the edge's own wavevector, the next band lies 2.73 eV higher. Among the states within 0.1 eV of the edge, that vertical distance falls to about 2.62 eV.", "Holes, whose edge lies at a point near k = (0.03, 0.45, −0.46): 0.38 mₑ along b, 3.52 along a and 240 normal to the ab plane, with a harmonic mean of 1.03. Their density-of-states mass, with all bands and valleys, is 4.89 mₑ. At the edge's own wavevector, the next band lies 1.29 eV lower. Among the states within 0.1 eV of the edge, that vertical distance falls to about 1.04 eV.", "The gap of these bands, 0.40 eV, is well under HSE06's with spin–orbit coupling, 0.71, so their edges may be other states than the real ones, or have other shapes.", "The remaining notes are on the crystal's structure and ground state.", "In r²SCAN+rVV10, a gap as narrow as this crystal's is often half the real one, or less."]}, "run_times": {"this_property": ["r²SCAN+rVV10 single point with band energies, 7 runs (48 atoms, 48 k-points): from 12 s (bands at 36 k-points) to 1.8 min (bands at 320 k-points) on 16 vCPUs (Intel Xeon), summing to 4.3 min.", "BoltzTraP2, band interpolation and Boltzmann transport (48 atoms, 2 bands, 697 irreducible k-points): 13 s on 4 vCPUs (AMD EPYC).", "Together these used 70 vCPU-minutes."]}}